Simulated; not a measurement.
{"property": "capture of carriers at a defect's level", "host": "fluorite CaF₂", "formula": "CaF2", "space_group": "Fm-3m", "defect": "O on a site of F", "symbol": "O_F", "level": "(+2/+1)", "series": ["Capture at the levels of O_F in fluorite CaF₂", "Capture at the (+2/+1) level of O_F in fluorite CaF₂, alone and with a neighbouring defect", "Capture at the (+2/+1) level of defects on a site of F in fluorite CaF₂", "Capture at the (+2/+1) level of O on an anion's site, in several hosts"], "method": "Every value is calculated by DFT, and not measured, in our plane-wave PAW DFT code. Each is under its method's name: the screened hybrid HSE06; DD-r²SCAN, which is r²SCAN with a share of 1/ε∞ = 0.456 of unscreened exact exchange; the middle-range hybrid HISS; or plain r²SCAN, whose gap is too narrow. The cell has 120 sites, on r²SCAN's lattice, with one mean-value k-point and smooth cutoffs centred on 510 eV (HSE06 and HISS) and 570 eV (DD-r²SCAN and r²SCAN). Each charge's start came from a search of many sites, shapes and spins in r²SCAN and HSE06, on an earlier build. HSE06 relaxed those starts. To find two states that a downhill path joins, one charge's structure is then given the other charge and relaxed. Each method relaxed both states at those spins, and followed each along the line through the minima, with closed shells kept unpolarised. Lower electronic states were searched for at both minima's structures, and not at the other points. The points take a looser SCF tolerance than the default, which moved a test's energy by under 0.2 meV. Where the carrier leaves its orbital on the defect, the difference of the two curves is extended as a straight line. Levels have Kumagai and Oba's correction (Phys. Rev. B 89, 195205), and count from that method's own band edges. The ions beyond the cell are added, as a second vibration that a point charge displaces, to the relaxation energies, Huang–Rhys factors, light, barriers and cross-sections. Cross-sections follow Alkauskas, Yan and Van de Walle (Phys. Rev. B 90, 075202), on each method's anharmonic curves. All take HSE06's electron–phonon coupling with the bands within 26 meV of the edge, uncorrected for the cell's charge, and a point charge's Sommerfeld factor at HSE06's harmonic mean mass. That analysis is by our own code. There is no spin–orbit coupling, dispersion term, vibrational entropy or narrowing of the gap by vibrations.", "lab_check": {"result": "This kind missed most of the marks that were set before it was compared with measurements. Only its levels passed. The figures are HSE06's, mostly for Si, Ge and GaN, and no gate oxide or silicon nitride was checked.", "levels": "Passed in HSE06 and DD-r²SCAN, and missed in the other two. 55 of 57 were found, and missed by 0.13 eV on average (10% of the gap), and by up to 0.67. DD-r²SCAN's missed by 0.13, HISS's by 0.18 and r²SCAN's by 0.28. Differences within a host missed by 0.14 eV, which is 90% of their mean size, though those over 0.2 eV had the right sign in 93% of pairs. The only three in oxides (Ga₂O₃ and ZnO) were all about 0.4 eV too shallow (34 to 71% of their depth). HSE06's gaps of GaN and AlN are 8% too narrow, and the other hybrids' 5 to 16% too wide. Oxides' gaps may be further off.", "relaxation_energies": "Missed. 20 were too large by 0.17 eV on average (53% of the measured mean), as an offset and not a factor, and the other hybrids' were larger still. In GaN about 0.07 eV of that comes from how the measured ones are defined. Changes within a host were good to 28%, and those over 0.1 eV had the right sign in 96% of pairs. Ten phonon energies were 37% too low, largely as they leave out the ions beyond the cell.", "light": "Missed. All 16 energies were too low, by 0.45 eV on average (17%; DD-r²SCAN's missed by 12% and HISS's by 11%) and by up to 1.3 in ZnO, though changes over 0.2 eV within a host all had the right sign. Ten widths in GaN were within 11% on average, but their order was unreliable.", "cross_sections": "Missed badly. 30 of 44 got a value. The 16 that release under three times their relaxation energy were off by a median factor of 10, and by up to 10⁵. The other 14 were off by a median factor of about 6,000, and by up to 10¹⁰ or more, nearly all too low, as were all 7 at attractive centres.", "barriers": "Missed. The cross-sections' own had a value for only 11, which missed by 0.02 eV on average, or as much as their size. Of the 16 classical barriers on the curves, 8 were under 0.1 eV, and the rest were 0.12 to 2.3 eV. So a high barrier or a small cross-section here doesn't show that the real capture is slow."}, "known_error": "A random sample, of 69 levels of 25 defects, was repeated in HSE06 in a cell about twice as large, at one k-point. In gaps over 2 eV the levels moved by 0.3% of the gap on average, the relaxation energies by 1.5% of their mean and the barriers by 5% of theirs. In narrower gaps those were 1.3%, 7% and 27%, the last mostly in a few cases. Cross-sections typically moved under twofold, but at worst by over 10⁵ (in Ge). By the later, fuller set of those repeats, about one in nine distances between the minima, and one in seven Huang–Rhys factors, moved by 10% or more. Searching 26 crossings in all coordinates changed their barriers by about 20% of their mean, and lowered 5 by over 0.1 eV. In a small cell, VASP's HSE06 repeated 172 sums of the two relaxation energies to 0.3% of their mean in the wider gaps, and to 0.5% in the narrower. In one more it ended in another electronic state, and was 55% higher. A barrier that rests on an extended curve is rough. Searching 61 defects again, with three times the random moves, found a lower state at 7 of their 183 stable charges (4%).", "definitions": "Q is the mass-weighted distance along the straight line from the higher charge's minimum (x = 0) to the lower's (x = 1). A charge's relaxation energy is its energy at the other's structure above its own minimum. Its phonon energy is from the cell's curvature along Q about that minimum, and its Huang–Rhys factor counts the phonons in its relaxation. A barrier on the curves is the least classical energy at which the two states meet, with the carrier at its band's edge. Tunnelling or a crossing off the line can make a real activation energy far lower, and a repulsive centre's field adds to it. Marcus's is (released − λ)²/4λ, for the mean relaxation energy λ, where the two are within twofold. A capture is inverted if it releases more than the final charge's relaxation energy. Light's energies are vertical ones, between the level and that band's edge. They're given where they lie in the gap and both charges keep the carrier on the defect, and don't show that it glows. A width is at half height, for a Gaussian. It takes one vibration along the line for all those in the cell, and so is narrower than they would give wherever soft and stiff ones both take part. A cross-section is for direct capture by many phonons alone, into one final structure, and is the coefficient over √(3kT/m), with the density-of-states mass. It leaves out capture through excited or hydrogen-like states, other vibrations, Auger capture and light, so a real one can be far larger. The carrier is taken to be in its band, though many oxides trap holes by themselves. A host's atom between the sites, with an empty site beside it, has sometimes just swung aside by about 1 Å, with its bonds whole. A small v is a vacancy.", "notes_with_values_in_HSE06_unless_they_name_another_method": ["Some of these results are doubtful; see the notes after them."], "band_gap_eV": {"HSE06": 9.44, "DD-r²SCAN": 12.76, "HISS": 10.6, "r²SCAN": 8.03}, "level_above_valence_band_eV": {"HSE06": 0.89, "DD-r²SCAN": 3.03, "HISS": 1.47, "r²SCAN": -0.06}, "distance_between_the_minima_u½Å": {"HSE06": 4.25, "DD-r²SCAN": 4.14, "HISS": 4.01, "r²SCAN": 4.0}, "longest_move_of_an_atom_Å": {"HSE06": 0.42, "DD-r²SCAN": 0.37, "HISS": 0.33, "r²SCAN": 0.38}, "part_of_each_relaxation_energy_from_ions_beyond_the_cell_eV": 0.56, "states": [{"charge": 2, "net_spin_μB": 1, "structure_in_HSE06": "One O lies 0.36 Å from a 4-fold site of F, with 1 F at 1.37 Å and 3 Ca at 2.49 to 2.75 Å. One F lies between the sites, with 1 O at 1.37 Å, 2 Ca at 2.36 to 2.40 Å and 6 F at 2.68 to 3.04 Å. A 4-fold site of F is empty, 2.68 Å from the O and 1.35 Å from the F. Those two atoms are 1.37 Å apart.", "relaxation_is_a_rough_one_from_an_extended_curve_in": "HSE06 and r²SCAN", "relaxation_energy_eV": {"HSE06": 1.92, "DD-r²SCAN": 2.21, "HISS": 2.11, "r²SCAN": 2.04}, "phonon_energy_meV": {"HSE06": 30, "DD-r²SCAN": 30, "HISS": 30, "r²SCAN": 27}, "Huang_Rhys_factor": {"HSE06": 55.0, "DD-r²SCAN": 64.0, "HISS": 61.0, "r²SCAN": 64.0}}, {"charge": 1, "net_spin_μB": 0, "structure_in_HSE06": "One O lies on a 4-fold site of F, with 1 F at 1.47 Å and 4 Ca at 2.48 to 2.53 Å. One F lies between the sites, with 1 O at 1.47 Å, 2 Ca at 2.27 Å and 4 F at 2.78 to 2.80 Å. A 4-fold site of F is empty, 2.53 Å from the O and 1.06 Å from the F. Those two atoms are 1.47 Å apart.", "relaxation_energy_eV": {"HSE06": 2.58, "DD-r²SCAN": 2.4, "HISS": 2.4, "r²SCAN": 2.29}, "phonon_energy_meV": {"HSE06": 30, "DD-r²SCAN": 30, "HISS": 31, "r²SCAN": 30}, "Huang_Rhys_factor": {"HSE06": 77.0, "DD-r²SCAN": 70.0, "HISS": 69.0, "r²SCAN": 68.0}}], "electron_capture": {"reaction": "O_F(+2) + e⁻ → O_F(+1)", "centre": "attractive", "energy_released_eV": {"HSE06": 8.56, "DD-r²SCAN": 9.73, "HISS": 9.13, "r²SCAN": 8.09}, "barrier_on_the_curves_eV": {"HSE06": "over 2.5", "DD-r²SCAN": "over 2.5", "HISS": "over 2.5", "r²SCAN": "over 2.5"}, "Marcus's_barrier_eV": {"HSE06": "over 2.5", "DD-r²SCAN": "over 2.5", "HISS": "over 2.5", "r²SCAN": "over 2.5"}, "emitted_light_eV": {"HSE06": 5.97, "DD-r²SCAN": 7.33, "HISS": 6.73, "r²SCAN": 5.8}, "its_width_at_0_K_eV": {"HSE06": 0.77, "DD-r²SCAN": 0.7, "HISS": 0.71, "r²SCAN": 0.74}, "absorbed_light_that_frees_the_carrier_eV": {"DD-r²SCAN": 11.94}, "doubts_on_the_cross_section": "In HSE06 the capture releases over three times its relaxation energy, where one vibration gives far too little, and other routes usually take over. An attractive centre often captures much faster through its hydrogen-like states.", "direct_multiphonon_cross_section_at_300_K_cm²": {"HSE06": "under 1e-24", "r²SCAN": "under 1e-24"}, "in_HSE06": {"coupling_eV_per_u½Å": 0.011, "coupling_taken_at": "O_F(+2)", "Sommerfeld_factor_at_300_K": 33.0}}, "hole_capture": {"reaction": "O_F(+1) + h⁺ → O_F(+2)", "centre": "repulsive", "energy_released_eV": {"HSE06": 0.89, "DD-r²SCAN": 3.03, "HISS": 1.47, "r²SCAN": -0.06}, "barrier_rests_on_an_extended_curve_in": "r²SCAN", "barrier_on_the_curves_eV": {"DD-r²SCAN": 0.09, "HISS": 0.06}, "Marcus's_barrier_eV": {"HSE06": 0.21, "DD-r²SCAN": 0.06, "HISS": 0.07, "r²SCAN": 0.57}, "emitted_light_eV": {"DD-r²SCAN": 0.82}, "its_width_at_0_K_eV": {"DD-r²SCAN": 0.63}, "absorbed_light_that_frees_the_carrier_eV": {"HSE06": 3.47, "DD-r²SCAN": 5.44, "HISS": 3.87, "r²SCAN": 2.23}, "no_cross_section": "No usable electron–phonon coupling was obtained."}, "agreement_between_methods": {"the_level_lies": {"in the gap's lower half": "HSE06, DD-r²SCAN and HISS", "outside the gap": "r²SCAN"}, "the_lower_barrier_on_the_curves_is": {"the hole's": "HSE06, DD-r²SCAN, HISS and r²SCAN"}, "the_electron's_capture_is": {"inverted": "HSE06, DD-r²SCAN, HISS and r²SCAN"}, "the_hole's_capture_is": {"not inverted": "HSE06, HISS and r²SCAN", "inverted": "DD-r²SCAN"}, "range_of_λ_among_the_hybrids_as_percent_of_its_mean": 2}, "atoms_in_HSE06": {"orbital_that_takes_the_carrier": "By Löwdin's projections at x = 0.5 and one k-point, which can make like atoms differ, it has 67% on O1 (mostly p), 16% on F2 (mostly p) and 8% on F1 (mostly p), and 1% on the half of the atoms that is furthest from the defect.", "bonds_and_near_distances_that_change_most_Å_from_+2_to_+1": ["O1–F2 2.12 → 2.78", "Ca1–O1 2.918 → 2.478", "Ca6–O1 2.752 → 2.512", "F2–Ca7 2.583 → 2.359", "Ca8–F2 2.533 → 2.342", "Ca9–F9 2.539 → 2.355", "Ca10–F9 2.497 → 2.342"], "columns": "atom | place at x = 0, in Å from the defect's middle | move to x = 1, in Å | moments at x = 0 and 1, in μB | Bader charges likewise", "nearest_atoms": ["O1 | -0.10 1.33 0.16 | 0.03 -0.13 -0.34 | 0.67 0.00 | 0.00 -0.50", "F1 | 0.16 -0.01 0.03 | -0.24 -0.26 -0.23 | 0.07 0.00 | -0.22 -0.37", "F2 | -0.13 1.41 2.28 | 0.01 -0.01 0.31 | 0.22 0.00 | -0.70 -0.85", "Ca1 | 1.61 0.04 -1.82 | -0.10 0.09 0.06 | 0.00 0.00 | 1.68 1.69", "Ca2 | -1.80 -0.01 1.42 | 0.16 0.13 -0.02 | 0.00 0.00 | 1.68 1.69", "F3 | -0.07 -3.75 -0.19 | 0.00 0.01 0.00 | 0.00 0.00 | -0.86 -0.86", "Ca3 | 1.48 2.92 1.25 | -0.13 -0.17 -0.02 | 0.00 0.00 | 1.70 1.71", "F4 | 0.00 -1.34 -2.68 | -0.02 0.00 -0.08 | 0.00 0.00 | -0.86 -0.86", "Ca4 | 1.38 -2.77 1.27 | 0.00 0.04 0.00 | 0.00 0.00 | 1.70 1.70", "F5 | -2.59 -1.38 -0.15 | -0.05 0.03 0.01 | 0.00 0.00 | -0.85 -0.86", "Ca5 | -1.52 -2.80 -1.66 | 0.01 0.05 0.02 | 0.00 0.00 | 1.70 1.70", "F6 | 2.48 -1.34 -0.24 | 0.03 0.01 0.01 | 0.00 0.00 | -0.85 -0.86", "F7 | -0.15 -1.32 2.36 | 0.05 -0.01 0.03 | 0.00 0.00 | -0.86 -0.86", "F8 | -0.06 3.89 -0.18 | 0.00 0.01 0.00 | 0.00 0.00 | -0.85 -0.85", "Ca6 | -1.54 2.85 -1.63 | 0.07 -0.11 0.04 | 0.01 0.00 | 1.70 1.71", "F9 | -0.01 1.41 -2.66 | -0.01 -0.01 -0.29 | 0.01 0.00 | -0.85 -0.85", "Ca7 | 1.32 0.02 3.90 | -0.03 0.02 0.00 | 0.00 0.00 | 1.72 1.71", "Ca8 | -1.45 2.82 3.92 | 0.02 -0.02 0.02 | 0.00 0.00 | 1.72 1.71", "Ca9 | -1.43 0.03 -4.25 | 0.02 0.01 -0.02 | 0.00 0.00 | 1.72 1.71", "Ca10 | 1.29 2.79 -4.28 | 0.01 -0.01 -0.03 | 0.00 0.00 | 1.72 1.71"]}, "curves_in_HSE06": {"columns": "x | Q in u½Å | the cell's energy in eV above its own minimum, of O_F(+2) | of O_F(+1). Brackets mark a point that the curve leaves out, as one charge's electrons are changing their state there or before it, and a dash one that wasn't obtained.", "points": ["-0.89 | -3.77 | 2.679 | 9.992", "-0.71 | -3.00 | 1.464 | 7.463", "-0.51 | -2.15 | 0.650 | 5.307", "-0.29 | -1.23 | 0.186 | 3.601", "0.00 | 0.00 | 0.000 | 2.021", "0.25 | 1.06 | 0.109 | 1.100", "0.50 | 2.13 | 0.399 | 0.482", "0.75 | 3.19 | 0.811 | 0.121", "1.00 | 4.25 | (1.204) | 0.000", "1.27 | 5.40 | (1.594) | 0.146", "1.54 | 6.57 | (2.079) | 0.615", "1.81 | 7.69 | – | 1.421", "2.07 | 8.82 | – | 2.628"]}, "host_crystal": {"primitive_cell_Å": ["2.7193 -2.7193 0.0000", "-2.7193 0.0000 -2.7193", "2.7193 2.7193 0.0000"], "supercell_matrix": [[-4, -3, -1], [-2, 2, 1], [-2, -3, -4]], "nearest_image_Å": 12.8, "means_over_directions_in_r²SCAN": {"optical_permittivity": 2.19, "static_permittivity": 7.24, "mean_longitudinal_optical_phonon_meV": 59}, "masses_of_one_band_and_valley_in_HSE06": {"electron": {"density_of_states": 0.55, "harmonic_mean": 0.55}, "hole": {"density_of_states": 3.4, "harmonic_mean": 1.9}}}, "notes_on_the_results": {"notes_with_values_in_HSE06_unless_they_name_another_method": ["In DD-r²SCAN and HISS an atom ended over 0.25 Å from its start, so the values are for another structure than HSE06's.", "In r²SCAN the level lies outside the gap, so one of the two charges would give up its carrier to a band."]}, "run_times": ["HSE06 relaxation and search for lower electronic states in our DFT code, 3 runs (120 atoms): 18 to 22 s each on one H100.", "HSE06 in our DFT code: both charges' relaxations, the points of both curves, and the searches for lower electronic states (120 atoms): 149 s on one H100.", "HSE06 relaxation of the perfect supercell, and band edges in the primitive cell, in our DFT code (120 atoms): 10 s on one H100.", "HSE06 electron–phonon couplings with the band edges in our DFT code (120 atoms): 126 s on one H100.", "DD-r²SCAN in our DFT code: both charges' relaxations, the points of both curves, and the searches for lower electronic states (120 atoms): 287 s on one H100.", "DD-r²SCAN relaxation of the perfect supercell, and band edges in the primitive cell, in our DFT code (120 atoms): 18 s on one H100.", "HISS in our DFT code: both charges' relaxations, the points of both curves, and the searches for lower electronic states (120 atoms): 190 s on one H100.", "HISS relaxation of the perfect supercell, and band edges in the primitive cell, in our DFT code (120 atoms): 21 s on one H100.", "r²SCAN in our DFT code: both charges' relaxations, the points of both curves, and the searches for lower electronic states (120 atoms): 602 s on 32 vCPUs (AMD EPYC 9755).", "r²SCAN relaxation of the perfect supercell, and band edges in the primitive cell, in our DFT code (120 atoms): 43 s on 32 vCPUs (Intel Xeon)."]}